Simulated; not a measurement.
{"formula": "Pa3Sb4", "space_group": "I-43d", "property": "surface energy and work function", "of": {"face": "(1 1 0)", "terminations": ["Pa, with Sb at 0.59 Å beneath it as cut", "Sb, with Pa at 0.22 Å beneath it as cut"]}, "method": {"name": "r²SCAN+rVV10 on a slab", "program": "dft", "known_error": "In our r²SCAN tests on four faces of Fe and Ni, work functions were 0.25 to 1.0 eV too low, and Fe's mean surface energy matched measurement; other magnets' are untested."}, "notes": ["The slab was started in the crystal's magnetic order, and no other was tried at the face.", "Its f electrons can settle in other orbitals than the crystal's, which isn't checked directly. In our tests that moved a metal's surface energy by about 0.1 J/m², and made an oxide's far too high.", "The surface stress is rough: in our test on one face of a metal, it went from 0.8 to 1.9 N/m with the mesh and the thickness.", "The moments are sizes, for each element's outermost atoms, however deep those lie. Each is within a sphere whose radius is about 0.4 of its atom's shortest bond, so a change in that bond at the face changes the value by that alone.", "The cut breaks 20.2 Pa–Sb (3.13 to 3.21 Å) bonds per nm², for the two new faces together.", "The slab's two sides differ, so its energy and stress are their means, and any pair of numbers is in the order of the terminations.", "The slab is bare and stoichiometric. A learned potential (PET-OMat) chose its cut and starting positions, from which r²SCAN+rVV10 relaxed it, with its middle held. A reconstruction may have been missed, and no other thickness was tried.", "The values leave out spin–orbit coupling.", "The remaining notes are on the crystal's structure and ground state.", "Few compounds of Pa have been made, so a missing competing phase is likelier than usual.", "A partly filled 5f shell has several states in r²SCAN, and a calculation can end in one that is up to 0.1 eV per atom above the lowest, with another gap and another ranking of the magnetic orders. In our tests, r²SCAN's volumes for metals with moments on uranium, plutonium or americium ran from 6% too small to 15% too large.", "The ground state's moments on protactinium are the spins alone, without the orbital moments that spin–orbit coupling brings. The real moments on protactinium, and their order, may be quite different, and in many such metals they vanish.", "DFT can miss strong correlation in the 5f bands of protactinium, so the real states at the Fermi level may be quite different.", "r²SCAN+rVV10 can give a metal moments that are too large, or that the real one lacks, and can choose the wrong order."], "caution": "The crystal's structure or ground state is in some doubt; see the notes after the results.", "values": {"mean_surface_energy_J_per_m2": 1.27, "work_function_eV": [3.15, 4.16], "mean_tensile_surface_stress_averaged_over_directions_N_per_m": 0.3, "outer_atoms_move_out_from_slab_middle_A": [{"Pa": -0.44}, {"Sb": -0.03}], "moment_within_spheres_of_topmost_atoms_μB": [{"Pa": 1.3}, {"Pa": 0.41}], "their_moment_within_spheres_in_the_crystal_μB": [{"Pa": 0.85}, {"Pa": 0.85}]}, "structure": {"cell": {"a": 9.157}, "sites": [["Pa", "12a", 0.375, 0, 0.25], ["Sb", "16c", 0.0793, 0.0793, 0.0793]], "relaxed_in": "r²SCAN+rVV10", "starting_structure": "a calculated one from the Materials Project", "slab": {"atoms": 28, "thickness_A": 13.0, "surface_cell": {"a": 7.93, "b": 7.93, "gamma": 109.5}}}, "ground_state": {"method": "r²SCAN+rVV10", "program": "dft", "energy_above_hull_meV_per_atom": 0, "magnetic_order": "ferromagnetic"}, "notes_on_the_results": {"notes": ["Another cut of this face gives 1.27 J/m², as the mean of its two sides.", "The remaining notes are on the crystal's structure and ground state.", "Spin–orbit coupling takes the ground state's density of states at the Fermi level from 1.41 to 1.78 per eV per atom. So large a change may come from a sharp peak, and is then unreliable."]}, "run_times": {"this_property": ["The learned potential PET-OMat, first guess at the structure, which DFT may not use (14 atoms): 8 s on 4 vCPUs (AMD EPYC).", "The learned potential PET-OMat, screening and relaxations of candidate slabs, 4 runs: from 34 s (at most 96 atoms, 1 face) to 1.7 min (at most 96 atoms, 7 faces) on 16 vCPUs, summing to 4.7 min.", "r²SCAN+rVV10 relaxation in a fixed cell, 5 runs (spin-polarised, cell with vacuum): from 4.3 min (28 atoms, 25 k-points, 7 steps) to 9.0 min (42 atoms, 15 k-points, 6 steps) on 16 vCPUs, summing to 31 min.", "r²SCAN+rVV10 relaxation in a fixed cell, 2 runs (spin-polarised, cell with vacuum): 10 min (84 atoms, 8 k-points, 8 steps) and 21 min (56 atoms, 15 k-points, 10 steps) on 32 vCPUs.", "r²SCAN+rVV10 relaxation in a fixed cell (42 atoms, 16 k-points, spin-polarised, cell with vacuum, 6 steps): 27 s on one H100 GPU.", "r²SCAN+rVV10 single point, 3 runs (spin-polarised): from 16 s (14 atoms, 540 k-points) to 23 s (42 atoms, 35 k-points, cell with vacuum) on one H100 GPU, summing to 55 s.", "r²SCAN+rVV10 single point, 8 runs (spin-polarised): from 3.6 min (28 atoms, 49 k-points, cell with vacuum) to 14 min (42 atoms, 36 k-points, cell with vacuum) on 16 vCPUs, summing to 64 min.", "r²SCAN+rVV10 single point, 2 runs (spin-polarised, cell with vacuum): 6.4 min (84 atoms, 18 k-points) and 12 min (56 atoms, 28 k-points) on 32 vCPUs (Intel Xeon).", "Together these used 53 vCPU-hours and 82 s of an H100.", "These runs were for 8 cuts of its faces together."]}}